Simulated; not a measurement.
{"formula": "WGe2", "space_group": "I4/mmm", "property": "core-level shift in X-ray photoemission", "of": {"line": "Ge 3d", "reference": "germanium, in space group 227"}, "method": {"name": "r²SCAN without spin–orbit coupling, with a core electron lifted to the Fermi level on one atom in a supercell of 27 atoms, and the valence electrons relaxed (ΔSCF). Our own script subtracts the reference crystal's result", "program": "VASP 6.6.1, with our DFT code and pydefect 0.10.1 for a charged supercell's images", "known_error": "In our tests on 43 lines of metals it missed the measured shifts by 0.3 eV on average, and Pd's and Pt's in intermetallics were about 0.6 too high."}, "notes": ["The reference is counted from its valence band's top, so the shift is higher than it would be from its Fermi level, by up to its gap. The reference's hole is corrected for its periodic images, and that is subtracted with it.", "A positive shift is a higher binding energy than the reference's. The initial-state part is from the level's depth in the ground state, and the screening part is positive where the hole is screened less well than in the reference. Satellites, vibrations and surfaces are left out.", "The level's depth is from the crystal's own cell, and the screening part from two runs of the supercell with the same settings, with the hole and without. There the hole's atom is a species of its own, and the others may have softer PAW files.", "The reference was calculated at its measured structure.", "The remaining notes are on the crystal's structure and ground state.", "The measured crystal that matches it was made under high pressure, and may be only metastable at normal pressure.", "A real form can lie above another if it is made at high pressure or temperature. DFT can also misrank two forms, as r²SCAN puts rutile above anatase, and hcp Co above bcc."], "caution": "The crystal's structure or ground state is in some doubt; see the notes after the results.", "structure": {"cell": {"a": 3.323, "c": 8.179}, "sites": [["W", "2a", 0, 0, 0], ["Ge", "4e", 0, 0, 0.3377]], "relaxed_in": "r²SCAN", "starting_structure": "a calculated one from the Materials Project"}, "values": {"binding_energy_from_the_fermi_level_eV": 29.22, "binding_energy_shift_eV": -0.14, "initial_state_part_eV": 0.14, "screening_part_eV": -0.28, "counted_from": "the Fermi level", "reference_counted_from": "the valence band's top"}, "ground_state": {"method": "r²SCAN", "program": "our DFT code", "energy_above_hull_meV_per_atom": 127, "magnetic_order": "none"}, "notes_on_the_results": {"notes": ["The remaining notes are on the crystal's structure and ground state.", "Another structure of this formula, one from the Materials Project in space group Pnma, lies 58 meV per atom below the crystal."]}, "run_times": {"this_property": ["Our DFT code, r²SCAN DFPT permittivity and Born charges with their ground state (2 atoms, 9×9×9 k-mesh, 9×9×9 k-mesh for the density and further k-points of its own for the field's response): 6 s on 4 vCPUs (AMD EPYC).", "pydefect, image-charge correction: 3 s on 4 vCPUs (AMD EPYC).", "Its runs, timed or not, include those on its reference."]}}